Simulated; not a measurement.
{"formula": "Sr2MgSnO5", "space_group": "Cmc2_1", "property": "orbital make-up of the electronic states", "method": {"name": "r²SCAN, with Löwdin's projections of the states", "program": "our DFT code", "known_error": "In our tests on 61 crystals, our DFT code and VASP agreed within 0.05 eV on a centre and 1 point on a share nine times in ten, but another choice of orbitals often changes a share by 10 to 60% of itself, and typically moves a centre by 0.1 eV, or by 0.3 for an early metal's d and 0.7 for a metal's p."}, "notes": ["Our DFT code projects the states on free atoms' orbitals, made orthogonal by Löwdin's method, and our own script averages over energy, so counts and shares are approximate.", "A shell's centre is the mean energy of the middle 80% of its filled states, over all its element's atoms, and its marks are the means around their 10% and 90% points. Its count includes its share of the bonds, so a formally empty shell has one too.", "What a shell has below the lowest energy that is counted, as in the 2s bands of N, O and F, is left out, so its count can be short.", "Energies are from the valence-band top, and states are counted down to −12 eV, or −17 for Sn 5s. A shell may have gaps between its marks, so its centre is a mean and needn't be a level. Weight in a distant band can pull a mark far out, and the centre too.", "The shares of the highest filled and the lowest empty state are means over any states that are degenerate with them. Those within 0.3 eV can differ, since a flatter band nearby can outweigh that state.", "The empty d shell of Sr is projected on for the shares, and not for the counts.", "The d shell of Sr is wide enough to take in part of the neighbours' states, so its weight in the filled states can be too high.", "These states are calculated without spin–orbit coupling, which would split Sn 5p.", "The remaining notes are on the crystal's structure and ground state.", "The gap in r²SCAN is typically 20 to 30% too narrow, by our tests."], "caution": "Some of these results are doubtful; see the notes after them.", "structure": {"cell": {"a": 3.326, "b": 13.493, "c": 11.055}, "sites": [["Sr", "4a", 0, 0.0913, 0], ["Sr", "4a", 0, 0.1382, 0.3762], ["Mg", "4a", 0, 0.4681, 0.2242], ["Sn", "4a", 0, 0.2161, 0.6567], ["O", "4a", 0, 0.064, 0.6375], ["O", "4a", 0, 0.2747, 0.0297], ["O", "4a", 0, 0.3069, 0.2744], ["O", "4a", 0, 0.3667, 0.6795], ["O", "4a", 0, 0.4945, 0.8922]], "relaxed_in": "r²SCAN", "starting_structure": "a calculated one from the Alexandria database"}, "values": {"filled_shells": {"Sn 5s": {"electrons_per_atom": 0.7, "centre_eV": -6.03, "lower_mark_eV": -7.7, "upper_mark_eV": -5.4}, "Sn 5p": {"electrons_per_atom": 0.9, "centre_eV": -3.45, "lower_mark_eV": -4.1, "upper_mark_eV": -2.4}, "O 2p": {"electrons_per_atom": 5.3, "centre_eV": -1.54, "lower_mark_eV": -3.8, "upper_mark_eV": -0.3}}, "shares_within_0.3_eV_of_the_valence_band_top_percent": {"O 2p": 91, "Sr 4d": 5, "the rest": 3}, "shares_within_0.3_eV_of_the_conduction_band_bottom_percent": {"Sn 5s": 26, "O 2p": 18, "Sr 4d": 7, "the rest": 48}, "shares_of_the_highest_filled_state_percent": {"O 2p": 94, "Sr 4d": 3, "the rest": 3}, "shares_of_the_lowest_empty_state_percent": {"Sn 5s": 26, "O 2p": 15, "Sr 4d": 7, "the rest": 53}}, "ground_state": {"method": "r²SCAN", "program": "our DFT code", "energy_above_hull_meV_per_atom": 108, "magnetic_order": "none"}, "notes_on_the_results": {"notes": ["The rest of the states lies in shells that aren't named, such as most elements' outer s, or in no orbital, as between the atoms. At the conduction-band bottom it is so large that the named shells are a poor description. Most metals' empty p shells aren't projected on, so their neighbours' counts and shares take in part of that weight."]}, "run_times": {"this_property": ["Our DFT code, r²SCAN single point with density of states, 2 runs (18 atoms, 192 k-points, 1,445-point k-mesh for the density of states): 86 to 88 s each on 16 vCPUs (AMD EPYC).", "Of these, the runs added for the analysis of the shells (methods run: r²SCAN) used 23 vCPU-minutes.", "Of these, the runs added for the analysis of the band edges (methods run: r²SCAN) used 23 vCPU-minutes.", "A calculation may also rest on runs that weren't added for it."]}}